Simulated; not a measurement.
{"formula": "Ag3Hg2In3Te8", "space_group": "P-4", "property": "relaxed structure and formation energy", "method": {"name": "r²SCAN+rVV10", "program": "dft", "known_error": "On compounds with a large volume per atom in our tests, it missed measured formation enthalpies by 0.06 eV per atom and volumes by 1.7% on average. Its competing phases and elements may have used any of our builds. Put on one zero, their energies agreed within 0.13 meV per atom in nine of ten, but about one magnetic run in fifty ended in another state."}, "notes": ["A learned potential took the relaxation's first steps, and DFT finished it. No distortion of lower symmetry was looked for, except any that an order of spins or orbitals brings, so the crystal may be unstable against one.", "The values with spin–orbit coupling rest on a further run, with no atom moved. All the others leave it out.", "The hull is built from a list of measured and predicted phases of these elements, in the same method. Most of those were relaxed by a learned potential and then loosely by DFT, which in a few left the potential's cell as it was.", "In our tests the cohesive energies of 22 transition metals missed by 0.4 eV per atom on average, and a compound carries its elements' errors in proportion.", "A label such as Ag1 counts that element's sites, in the structure's order.", "Our list of phases has no other structure of this formula, so none was compared.", "The relaxed crystal is itself among the listed phases, one from the Materials Project.", "Its band edges weren't searched for again with spin–orbit coupling, so its gap with that may be too wide. Its two gaps alone don't show whether spin–orbit coupling has inverted the bands.", "r²SCAN+rVV10 puts Cu's and Ag's filled d levels too high, so such a compound's gap is typically 0.6 to 1.1 eV too narrow, and can close.", "With spin–orbit coupling a gap in r²SCAN+rVV10 is usually too narrow, unless the bands are inverted, so it needn't be nearer the real one than the gap without."], "caution": "Some of these results are doubtful; see the notes after them.", "structure": {"cell": {"a": 6.488, "c": 12.83}, "sites": [["Ag", "1a", 0, 0, 0], ["Ag", "2g", 0, 0.5, 0.2454], ["Hg", "1b", 0, 0, 0.5], ["Hg", "1d", 0.5, 0.5, 0.5], ["In", "1c", 0.5, 0.5, 0], ["In", "2g", 0, 0.5, 0.7504], ["Te", "4h", 0.2463, 0.2478, 0.1237], ["Te", "4h", 0.2452, 0.747, 0.3711]], "relaxed_in": "r²SCAN+rVV10", "before_relaxation": {"source": "a calculated one from the Materials Project", "space_group": "P-4", "cell": {"a": 6.62, "c": 13.006}, "sites": [["Ag", "1a", 0, 0, 0], ["Ag", "2g", 0, 0.5, 0.2495], ["Hg", "1b", 0, 0, 0.5], ["Hg", "1d", 0.5, 0.5, 0.5], ["In", "1c", 0.5, 0.5, 0], ["In", "2g", 0, 0.5, 0.7508], ["Te", "4h", 0.2438, 0.249, 0.1247], ["Te", "4h", 0.2462, 0.7478, 0.3715]]}}, "values": {"formation_energy_eV_per_atom": -0.282, "energy_above_hull_meV_per_atom": 3, "cohesive_energy_eV_per_atom": 2.72, "band_gap_eV": 0.27, "gap_is_direct": true, "least_direct_gap_eV": 0.27, "density_g_per_cm3": 6.43, "volume_Å3_per_atom": 33.76, "magnetic_order": "none", "formation_energy_with_spin_orbit_eV_per_atom": -0.282, "band_gap_with_spin_orbit_eV": 0.07, "least_direct_gap_with_spin_orbit_eV": 0.07, "dimensions_of_bonding": 3, "is_polar": false, "nearest_neighbours_Å": {"Ag–Te": 2.77, "In–Te": 2.8, "Hg–Te": 2.82}, "neighbours": {"Ag1 and Ag2": "4 Te at 2.77 Å [AgTe₄ tetrahedron]", "Hg1 and Hg2": "4 Te at 2.82 to 2.83 Å [HgTe₄ tetrahedron]", "In1 and In2": "4 Te at 2.80 to 2.81 Å [InTe₄ tetrahedron]", "Te1": "2 Ag at 2.77 Å and 2 In at 2.81 Å", "Te2": "1 Ag at 2.77 Å, 1 In at 2.80 Å and 2 Hg at 2.82 and 2.83 Å"}, "lowest_mixture_of_other_formulas": [{"formula": "AgInTe2", "space_group": "I-42d", "share_of_atoms": 0.55, "formation_energy_eV_per_atom": -0.325, "structure_is_from": "the Materials Project"}, {"formula": "Hg5In2Te8", "space_group": "I-4m2", "share_of_atoms": 0.375, "formation_energy_eV_per_atom": -0.266, "structure_is_from": "the Materials Project"}, {"formula": "Ag2Te", "space_group": "P2_1/c", "share_of_atoms": 0.075, "formation_energy_eV_per_atom": -0.081, "structure_is_from": "the Materials Project"}], "energy_above_that_mixture_meV_per_atom": 3}, "notes_on_the_results": {"notes": ["With a gap as narrow as this crystal's, r²SCAN+rVV10 can put the wrong valley lowest, as it does in Ge.", "Through its 4 Te, Ag1 shares corners with 4 Ag (Ag–Te–Ag 109°) and 8 In. Through its 4 Te, Ag2 shares corners with 2 Ag (Ag–Te–Ag 109°), 4 Hg and 6 In. Through its 4 Te, each Hg shares corners with 4 Ag, 4 Hg (Hg–Te–Hg 108°) and 4 In. Through its 4 Te, In1 shares corners with 8 Ag and 4 In (In–Te–In 108°). Through its 4 Te, In2 shares corners with 6 Ag, 4 Hg and 2 In (In–Te–In 108°).", "The formation energy is relative to fcc Ag, solid Hg, fcc In and trigonal Te.", "No moments survive from a start with parallel spins.", "The band gap is direct, at Γ."]}, "run_times": {"relaxation_and_ground_state": ["r²SCAN+rVV10 single point, 5 runs (16 atoms): from 24 s (36 k-points, light settings) to 38 s (16 k-points, spin-polarised) on 4 vCPUs (Intel Xeon), summing to 2.7 min.", "r²SCAN+rVV10 relaxation (16 atoms, 75 k-points, 5 steps): 59 s on 4 vCPUs (AMD EPYC 9R45).", "r²SCAN+rVV10 single point with band energies, 3 runs (16 atoms, 64 k-points): from 56 s to 97 s (both of those: bands at 3 k-points) on 4 vCPUs, summing to 3.7 min.", "r²SCAN+rVV10+SOC single point with band energies (16 atoms, 36 k-points, bands at 11 k-points): 2.3 min on 4 vCPUs (Intel Xeon 6975P-C).", "Together these used 39 vCPU-minutes."]}}